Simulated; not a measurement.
{"formula": "C4H12N2NiO6S2", "space_group": "P2_1/c", "property": "Bader charges", "method": {"name": "r²SCAN+rVV10, with Bader's analysis of the density", "program": "our DFT code", "known_error": "In our tests on over 100 crystals, our DFT code's and VASP's mean charges of an element differed by 0.01 e in the median, and by about 0.3 e at most, in perchlorates, where our DFT code's match a calculation with all the electrons."}, "notes": ["Sites are numbered by element in the order of the structure's list, and are given only where an element's atoms differ by 0.05 e or more.", "A Bader charge is not an oxidation state: in a salt it's usually smaller, and in an alloy it also counts how the atoms share the space.", "Our own script averages the atoms' charges, and gives any maximum of the density on a bond between two like atoms of a non-metal or metalloid to those atoms.", "The remaining notes are on the crystal's structure and ground state.", "Without a U, the gap in r²SCAN+rVV10 of a compound with moments on an open d shell can be several times too narrow.", "r²SCAN+rVV10 can choose the wrong magnetic order, or give one to a crystal that really has none."], "caution": "The crystal's structure or ground state is in some doubt; see the notes after the results.", "structure": {"cell": {"a": 5.024, "b": 8.094, "c": 11.946, "beta": 106.5}, "sites": [["N", "4e", 0.0741, 0.2492, 0.9961], ["H", "4e", 0.0056, 0.263, 0.2752], ["H", "4e", 0.1107, 0.7019, 0.0511], ["H", "4e", 0.1153, 0.1997, 0.5772], ["H", "4e", 0.2798, 0.0555, 0.4361], ["H", "4e", 0.3261, 0.1816, 0.2669], ["H", "4e", 0.4883, 0.2281, 0.4964], ["Ni", "2a", 0, 0, 0], ["C", "4e", 0.228, 0.2418, 0.8188], ["C", "4e", 0.2845, 0.1903, 0.4415], ["O", "4e", 0.24, 0.5646, 0.3893], ["O", "4e", 0.2578, 0.5096, 0.1899], ["O", "4e", 0.3401, 0.546, 0.6467], ["S", "4e", 0.354, 0.0394, 0.8122]], "relaxed_in": "r²SCAN+rVV10", "starting_structure": "a measured one from the Crystallography Open Database"}, "values": {"mean_charges_e": {"N": -1.11, "H": 0.19, "Ni": 1.34, "C": 0.09, "O": -1.41, "S": 3.32}, "charges_of_unlike_sites_e": {"H1": 0.1, "H2": 0.42, "H3": 0.43, "H4": 0.04, "H5": 0.11, "H6": 0.06, "C1": -0.16, "C2": 0.35}, "mean_basin_volumes_Å3": {"N": 11.9, "H": 4.9, "Ni": 9.1, "C": 8.0, "O": 15.8, "S": 5.1}}, "ground_state": {"method": "r²SCAN+rVV10", "program": "our DFT code", "energy_above_hull_meV_per_atom": 166, "magnetic_order": "ferromagnetic", "kind_of_order_is_decided_in_this_method": false}, "notes_on_the_results": {"notes": ["The remaining notes are on the crystal's structure and ground state.", "The magnetic order is undecided, since the lowest states are too close to rank with confidence."]}, "run_times": {"this_property": ["Our DFT code, r²SCAN+rVV10 single point with Bader charges (54 atoms, 96 k-points, spin-polarised): 2.0 min on 16 vCPUs (AMD EPYC)."]}}